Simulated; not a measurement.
{"material": "amorphous B₄₇Si₃₁Ge₂₂ oxide", "family": "silicate glasses and oxynitrides", "design": {"base": "B", "second": "Ge", "second_percent": 22, "third": "Si", "third_percent": 31, "fourth": null, "fourth_percent": 0, "nitrogen": 0}, "nominal_atomic_percent": {"B": 17.0, "Ge": 7.96, "O": 63.83, "Si": 11.21}, "method": "The learned potential PET-MAD-S 1.6 cooled 6 melts of about 100 atoms (starting temperature 3500 to 4500 K) at 97 to 120 K/ps, with its pressure corrected to DFT's, to 45% of their starting temperature, and then to 300 K in a few ps. r²SCAN+rVV10 then relaxed each glass's atoms and volume at 0 K. Springs kept the hot anions from pairing. So fast a quench leaves more disorder than a real glass has, and the composition may really crystallise or unmix. VASP then calculated the cells in r²SCAN+rVV10 at one k-point, without spin. A cell counts as relaxed if no force is over 0.15 eV/Å. A learned potential proposes how the ions follow a strain or a field, and directions in which it slides are pinned. That can leave one cell's modulus a fifth too high. The moduli are Voigt's averages, an upper bound. Neighbours are counted within 1.32 times the cation's usual distance to its three nearest anions, and their means are over the cations. The mean bond length averages each kind of bond's median. The formation energy is from the elements' crystals and molecules, whose runs had their own cutoff and k-meshes, with no correction. The electrons' responses are plain r²SCAN's. The spectrum is of independent electrons on a finer mesh, with the empty bands raised by HSE06's shift. Tauc's line is fitted where α is 30,000 to 200,000 per cm, and no gap is given where it ends well below the cells' lowest transitions. The index is at 633 nm, from ε∞ in a finite field, with that spectrum's dispersion.", "check_against_measurements": {"summary": "Against measurements on dense films and bulk glasses of oxides and oxynitrides, this method's mean error, and its root-mean-square error in a change, were: density 1% low and 5% (45 cases); Young's modulus 18% low and 21% (29 cases); index 1% high and 3% (34 cases); dielectric constant κ 3% low and 37% (76 cases); Tauc gap 13% low and 23% (31 cases, and 1 with no value). Over amorphous materials of all sorts, they were 1% high and 2% for 50 bond lengths, and 1% high and 13% for 53 coordination numbers. No formation energy or thermal conductivity was compared.", "properties": {"density": {"bar": "met", "least_change_taken_as_resolved": "12%"}, "Young's modulus": {"bar": "missed, with an error in a change of 21% (23% among films), against a bar of 11% and 64% for predicting no change", "least_change_taken_as_resolved": "26%"}, "refractive index": {"bar": "missed, with an error in a change of 4.1% among films, against a bar of 3.5% and 19% for predicting no change", "least_change_taken_as_resolved": "7%"}, "dielectric constant κ": {"bar": "missed, with an error in a change of 37% (45% among films), against a bar of 15% and 90% for predicting no change", "least_change_taken_as_resolved": "57%"}, "Tauc gap": {"bar": "missed, with an error in a change of 23%, against a bar of 9% and 39% for predicting no change", "least_change_taken_as_resolved": "26%"}, "mean bond length": {"bar": "missed, with an error in a change of 2.7% among films, against a bar of 2% and 22% for predicting no change", "least_change_taken_as_resolved": "4%"}, "mean coordination number": {"bar": "missed, with an error in a change of 13% (15% among films), against a bar of 10% and 69% for predicting no change", "least_change_taken_as_resolved": "17%"}}}, "density_g_per_cm3": {"mean": 2.389, "standard_error": 0.042, "cells": 6}, "youngs_modulus_gpa": {"mean": 36.74, "standard_error": 2.296, "cells": 6}, "refractive_index": {"mean": 1.488, "standard_error": 0.014, "cells": 4}, "static_dielectric_constant": {"mean": 3.871, "standard_error": 0.168, "cells": 4}, "tauc_gap_ev": {"mean": 6.241, "standard_error": 0.375, "cells": 4}, "mean_coordination": {"mean": 3.523, "standard_error": 0.006, "cells": 6}, "mean_bond_length_angstrom": {"mean": 1.55, "standard_error": 0.002, "cells": 6}, "formation_energy_ev_per_atom": {"mean": -2.468, "standard_error": 0.011, "cells": 6}, "reuss_lower_bound_on_youngs_modulus_gpa": 28.036, "neighbours": {"B": {"O": {"number": 3.0, "median_distance_angstrom": 1.369}}, "Ge": {"O": {"number": 3.979, "median_distance_angstrom": 1.745}}, "O": {"B": {"number": 0.803, "median_distance_angstrom": 1.369}, "Ge": {"number": 0.491, "median_distance_angstrom": 1.745}, "Si": {"number": 0.703, "median_distance_angstrom": 1.62}}, "Si": {"O": {"number": 4.0, "median_distance_angstrom": 1.62}}}, "spectrum": {"note": "Near and below the gap it includes the defect states that so fast a quench leaves.", "photon_energy_ev": [5.2, 5.7, 6.2, 6.7, 7.2, 7.7, 8.2, 8.7, 9.2], "epsilon_2": [0.003, 0.01, 0.003, 0.043, 0.14, 0.297, 0.526, 0.701, 0.756]}, "notes_on_the_results": {"remarks": ["HSE06's highest filled and lowest empty levels at Γ, which may be a defect's, lie 6.23, 6.74, 5.18, 6.26 eV apart in the cells. It puts the six levels on each side of the gap 1.36 eV further apart, on average, than r²SCAN does.", "Tauc's line is fitted to the cells' mean r²SCAN spectrum of independent electrons, raised by that much, where α is 30,000 to 200,000 cm⁻¹. α first reaches 10,000 cm⁻¹ at 6.80 eV and 100,000 cm⁻¹ at 8.05 eV.", "The cells' own indices are 1.468, 1.512, 1.513, 1.460, and those cells' mean density is 2.394 g/cm³."]}, "run_times": ["melt and quench on the learned potential PET-MAD-S 1.6 (with VASP's single points, to correct its pressure), 6 runs (97 to 102 atoms): 6,222 to 14,316 s each on 4 vCPUs (AMD EPYC, Intel Xeon).", "r²SCAN+rVV10 relaxation in VASP, 6 runs (97 to 102 atoms): 396 to 1,467 s each on 16 vCPUs (AMD EPYC, Intel Xeon).", "r²SCAN response to a field in VASP, 4 runs (97 to 102 atoms): 869 to 2,506 s each on 16 vCPUs (AMD EPYC, Intel Xeon).", "r²SCAN response to a field in VASP (again, by damped steps, as the Born charges had missed their sum rule) (97 atoms): 1,214 s on 16 vCPUs (Intel Xeon).", "r²SCAN+rVV10 force constants in VASP, 4 runs (97 to 102 atoms): 873 to 1,957 s each on 16 vCPUs (AMD EPYC, Intel Xeon).", "r²SCAN+rVV10 elastic constants in VASP, 6 runs (97 to 102 atoms): 2,163 to 4,188 s each on 16 vCPUs (AMD EPYC).", "HSE06 levels in VASP, 4 runs (97 to 102 atoms): 144 to 227 s each on 16 vCPUs (AMD EPYC, Intel Xeon).", "r²SCAN optical spectrum in VASP, 4 runs (97 to 102 atoms): 573 to 974 s each on 16 vCPUs (AMD EPYC, Intel Xeon)."]}